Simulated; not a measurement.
{"material": "amorphous SiO₂/largely crystalline HfO₂ with an oxide layer of 75% Mo and 25% Pb", "family": "dipole layers between amorphous silica and largely crystalline hafnia", "design": {"dopant": "Mo", "codopant": "Pb", "share": 25}, "added_cations_1e14_per_cm2": {"Mo": 5.44, "Pb": 1.81}, "method": "Learned potentials made this structure. NEP89 quenched the two films, and PET-MAD relaxed them, and then, with every mass set to 25 u, melted the middle of the stack at 5000 K, held it at 3200 K for 4.5 ps, cooled it to 1400 K in 9 ps and then to 100 K, and relaxed it. r²SCAN at 500 eV (PAW, Γ point, dipole correction) then relaxed it for up to 12 steps, towards 0.12 eV/Å. Atoms tagged 0 stayed where the potentials put them, and those tagged 2 moved as one body. The undoped stacks' and crystalline oxides' values were calculated beforehand in the DFT code, with the same PAW files. A threshold shift is the vacuum step of a blank, which is the same stack with a layer of HfO₂, less this stack's.", "check_against_measurements": "This method missed its check: for six elements, differences between mean shifts were 0.32 V off, where 0.25 was allowed and predicting no change gives 0.44. That supports a large change's direction, and not its size. The other quantities are unchecked. No measured shift was compared for Mo. No measured shift was compared for Pb.", "limits": "There is no silicon channel, gate metal or fixed charge, and the layer was put at the interface by hand. The potentials have no explicit long-range electrostatics. PET-MAD's energies favour large dipoles more than r²SCAN's do, so it probably exaggerates differences between layers. The slab's free faces can set its gap. The melt's height is fixed by an assumed volume for each oxide, which the added thickness mostly repeats.", "note": "This is one small glass. Its step scatters from glass to glass by 0.6 to 1.2 V, depending on the layer, so only the mean of many is a prediction. A state's shares are as the DFT code divides it among the atoms, and another division would give other shares.", "zero_of_the_shifts": "The blank only adds HfO₂ to HfO₂, which should shift nothing, yet its vacuum step lies 0.26 ± 0.05 V from that of the stack with no layer, for an unknown cause. So the zero of these shifts is unsure by about that much, and those from the blank were mostly more negative than the measured ones.", "threshold_shift_of_all_cells_V": {"mean": -0.467, "standard_error": 0.072, "cells": 124, "mean_from_the_stack_with_no_layer": -0.209}, "r2SCAN": {"vacuum_step_hafnia_less_silica_eV": -1.6, "slab_gap_eV": 2.277, "highest_filled_state_shares": {"Si": 0.03, "O": 0.96, "Hf": 0.0, "Pb": 0.0, "Mo": 0.01}, "lowest_empty_state_shares": {"Si": 0.0, "O": 0.37, "Hf": 0.03, "Pb": 0.01, "Mo": 0.6}, "threshold_shift_V": -0.317, "largest_force_left_eV_per_angstrom": 0.191, "dopants": {"Mo": {"effective_coordination_number": 4.43, "oxygen_bond_angstrom": 1.817, "share_of_its_oxygens_on_Si": 0.15, "share_of_its_oxygens_on_Hf": 0.52}, "Pb": {"effective_coordination_number": 4.19, "oxygen_bond_angstrom": 2.419, "share_of_its_oxygens_on_Si": 0.0, "share_of_its_oxygens_on_Hf": 0.43}}, "Si_O_Si_bridges": 44, "oxygens_on_one_Si": 8, "O_O_bonds": 0}, "structure_from_the_learned_potentials": {"cell_angstrom": [10.5, 10.5, 30.0], "elements": "Si Si O O Si O Si O O O O O Si O O O Si O O O O Si O O Si O O O O O Si O O O O O O Si O O Si O O O Si O O O O O O Si O Si O O O Si O Si Si O Si Si Si Si Si O Si O Si O O O O Hf O Hf O O Hf O O Hf Hf Hf O Hf Hf O Hf O O O O O O O O Hf Hf O O O Hf Hf O Hf O O O O O Hf O O Hf Hf O O O Hf O O O O O Hf O O O Hf Hf O O O O Hf Hf Hf O O O O Pb O O O O Mo O O Mo O O Mo O O O O O O O Mo Mo O Mo O Pb O O O", "tags": "1110110010101001010011110011100110001110111001110010000001111010000001102221222211111211211112222121222122122211211222111121112111222122112121211111111111111111111111111111", "positions_angstrom": [[5.661, 0.421, 20.438], [9.538, 7.696, 11.186], [9.386, 8.005, 9.607], [8.092, 8.083, 7.492], [0.17, 2.645, 8.8], [8.242, 8.031, 12.102], [3.524, 4.917, 7.517], [3.116, 3.634, 6.573], [1.848, 9.466, 9.9], [4.098, 6.416, 5.025], [4.14, 3.243, 11.127], [0.769, 2.7, 5.596], [1.523, 9.331, 11.471], [2.774, 8.664, 5.995], [2.64, 6.227, 7.158], [7.681, 1.376, 9.392], [5.498, 5.743, 5.658], [0.281, 3.899, 9.846], [1.29, 6.825, 5.07], [4.812, 10.078, 5.589], [4.183, 8.416, 9.963], [4.301, 4.696, 10.365], [0.862, 4.72, 12.569], [3.801, 0.551, 10.544], [6.309, 0.128, 5.784], [5.06, 5.32, 7.164], [5.443, 7.987, 12.214], [3.914, 6.05, 11.23], [3.32, 4.638, 9.082], [6.863, 2.955, 7.227], [2.055, 2.389, 6.552], [5.191, 2.044, 9.01], [2.799, 8.503, 12.155], [10.346, 6.828, 7.411], [1.585, 2.335, 8.11], [8.13, 5.674, 8.505], [10.017, 2.553, 12.049], [7.359, 0.566, 10.777], [6.137, 1.444, 11.432], [6.619, 6.899, 5.601], [10.202, 1.127, 11.338], [10.397, 1.365, 9.742], [6.874, 6.868, 10.354], [3.594, 10.123, 8.024], [2.75, 7.057, 5.764], [9.953, 6.167, 11.079], [5.815, 4.688, 9.793], [6.783, 9.565, 10.551], [6.418, 1.572, 5.024], [9.166, 7.465, 5.17], [8.788, 0.362, 11.52], [3.431, 10.082, 6.418], [10.021, 4.987, 5.659], [7.791, 7.989, 5.884], [2.642, 0.963, 6.054], [6.151, 4.342, 5.05], [6.517, 0.387, 7.368], [4.056, 7.676, 11.415], [0.271, 8.426, 11.904], [3.413, 9.799, 9.563], [4.801, 1.846, 10.581], [9.66, 3.036, 7.579], [7.278, 5.358, 9.891], [9.029, 7.041, 8.331], [10.364, 6.546, 5.8], [6.956, 3.012, 5.594], [6.589, 1.735, 8.254], [8.534, 3.008, 5.197], [9.867, 3.431, 6.005], [8.174, 4.383, 10.803], [6.809, 8.145, 11.332], [7.341, 9.453, 5.331], [5.955, 7.372, 24.97], [8.348, 9.12, 22.962], [3.148, 0.371, 24.917], [0.153, 2.176, 16.438], [5.626, 2.121, 23.159], [9.764, 0.368, 23.448], [5.955, 0.372, 24.97], [3.098, 9.122, 22.96], [8.014, 5.726, 20.95], [0.851, 2.116, 19.686], [7.392, 0.047, 13.792], [2.56, 2.12, 20.91], [7.368, 1.619, 17.821], [7.099, 9.12, 24.547], [7.099, 7.409, 20.866], [8.074, 2.107, 20.87], [4.513, 7.371, 23.443], [9.385, 3.805, 21.36], [2.995, 9.012, 20.673], [0.161, 0.626, 17.604], [1.693, 3.95, 21.145], [5.626, 5.62, 23.158], [3.097, 2.122, 22.961], [0.706, 0.368, 24.973], [3.097, 5.624, 22.961], [9.749, 6.955, 21.199], [8.396, 3.872, 24.922], [5.221, 3.792, 19.5], [1.851, 5.618, 24.548], [5.955, 3.872, 24.972], [0.376, 9.12, 23.16], [5.237, 1.654, 16.99], [7.1, 5.62, 24.548], [1.85, 2.119, 24.548], [3.56, 7.865, 18.934], [7.1, 2.12, 24.548], [0.705, 3.869, 24.976], [3.146, 3.871, 24.916], [3.936, 5.225, 19.094], [0.112, 3.921, 17.646], [8.347, 2.122, 22.964], [2.943, 5.707, 20.836], [0.232, 7.132, 17.854], [3.147, 7.372, 24.919], [9.763, 7.369, 23.448], [4.514, 3.872, 23.444], [3.58, 2.371, 19.089], [6.836, 4.071, 20.72], [9.252, 8.756, 14.97], [0.131, 3.969, 19.771], [0.375, 5.619, 23.161], [8.266, 0.538, 19.293], [3.159, 10.373, 16.33], [1.286, 5.667, 19.462], [0.375, 2.119, 23.163], [8.49, 4.426, 17.569], [1.3, 9.043, 19.244], [9.479, 0.506, 21.346], [0.707, 7.369, 24.973], [1.852, 9.118, 24.547], [9.763, 3.869, 23.449], [8.604, 2.611, 16.525], [8.396, 7.371, 24.922], [8.396, 0.37, 24.92], [1.757, 0.218, 20.957], [7.8, 9.252, 20.78], [4.515, 0.372, 23.445], [0.075, 0.199, 19.568], [5.625, 9.122, 23.157], [6.013, 9.54, 19.741], [8.347, 5.623, 22.963], [4.148, 7.36, 21.378], [2.088, 5.523, 17.284], [5.289, 8.463, 16.824], [8.923, 4.907, 13.2], [6.582, 3.843, 17.888], [2.338, 2.358, 16.647], [3.577, 1.316, 17.422], [2.593, 7.775, 16.343], [6.845, 0.501, 21.568], [10.054, 5.196, 14.528], [0.453, 3.752, 15.001], [9.008, 5.536, 19.176], [3.728, 8.736, 17.383], [9.984, 0.949, 14.878], [1.699, 7.459, 20.971], [4.213, 3.812, 21.301], [8.908, 5.498, 15.887], [8.715, 2.901, 19.07], [0.986, 0.305, 11.962], [4.247, 0.46, 21.224], [8.516, 10.353, 15.038], [0.259, 7.492, 19.567], [9.386, 8.825, 19.553], [10.056, 4.363, 11.498], [0.617, 6.602, 14.526], [1.103, 8.801, 14.807], [3.616, 10.348, 18.677], [6.067, 1.79, 19.608], [7.601, 0.053, 16.597]]}, "structure_after_r2SCAN": {"cell_angstrom": [10.5, 10.5, 30.0], "elements": "Si Si O O Si O Si O O O O O Si O O O Si O O O O Si O O Si O O O O O Si O O O O O O Si O O Si O O O Si O O O O O O Si O Si O O O Si O Si Si O Si Si Si Si Si O Si O Si O O O O Hf O Hf O O Hf O O Hf Hf Hf O Hf Hf O Hf O O O O O O O O Hf Hf O O O Hf Hf O Hf O O O O O Hf O O Hf Hf O O O Hf O O O O O Hf O O O Hf Hf O O O O Hf Hf Hf O O O O Pb O O O O Mo O O Mo O O Mo O O O O O O O Mo Mo O Mo O Pb O O O", "tags": "1110110010101001010011110011100110001110111001110010000001111010000001102221222211111211211112222121222122122211211222111121112111222122112121211111111111111111111111111111", "positions_angstrom": [[5.306, -0.279, 21.054], [9.532, 7.639, 11.334], [9.432, 7.776, 9.723], [8.092, 8.083, 7.492], [0.17, 2.659, 8.808], [8.172, 7.98, 12.144], [3.524, 4.917, 7.517], [3.116, 3.634, 6.573], [1.809, 9.476, 9.923], [4.098, 6.416, 5.025], [4.143, 3.22, 11.13], [0.769, 2.7, 5.596], [1.494, 9.366, 11.507], [2.774, 8.664, 5.995], [2.64, 6.227, 7.158], [7.676, 1.381, 9.401], [5.498, 5.743, 5.658], [0.284, 3.915, 9.861], [1.29, 6.825, 5.07], [4.812, 10.078, 5.589], [4.135, 8.397, 9.944], [4.334, 4.675, 10.375], [1.208, 4.452, 12.396], [3.786, 0.532, 10.541], [6.309, 0.128, 5.784], [5.06, 5.32, 7.164], [5.401, 8.007, 12.196], [3.93, 6.03, 11.238], [3.358, 4.638, 9.085], [6.863, 2.955, 7.227], [2.055, 2.389, 6.552], [5.194, 2.028, 9.018], [2.749, 8.464, 12.141], [10.346, 6.828, 7.411], [1.585, 2.335, 8.11], [8.13, 5.674, 8.505], [9.954, 2.536, 12.09], [7.354, 0.554, 10.773], [6.121, 1.403, 11.446], [6.619, 6.899, 5.601], [10.18, 1.128, 11.355], [10.367, 1.386, 9.758], [6.816, 6.893, 10.31], [3.594, 10.123, 8.024], [2.75, 7.057, 5.764], [10.12, 6.185, 11.621], [5.866, 4.642, 9.852], [6.793, 9.552, 10.535], [6.418, 1.572, 5.024], [9.166, 7.465, 5.17], [8.76, 0.361, 11.558], [3.431, 10.082, 6.418], [10.021, 4.987, 5.659], [7.791, 7.989, 5.884], [2.642, 0.963, 6.054], [6.151, 4.342, 5.05], [6.517, 0.387, 7.368], [4.02, 7.663, 11.398], [0.179, 8.572, 11.956], [3.372, 9.789, 9.56], [4.79, 1.821, 10.584], [9.66, 3.036, 7.579], [7.309, 5.38, 9.916], [9.029, 7.041, 8.331], [10.364, 6.546, 5.8], [6.956, 3.012, 5.594], [6.589, 1.735, 8.254], [8.534, 3.008, 5.197], [9.867, 3.431, 6.005], [8.289, 4.56, 10.88], [6.775, 8.135, 11.323], [7.341, 9.453, 5.331], [5.588, 6.669, 25.595], [7.981, 8.418, 23.588], [2.781, -0.332, 25.543], [-0.136, 1.492, 17.044], [5.259, 1.418, 23.784], [9.398, -0.335, 24.073], [5.588, -0.331, 25.596], [2.731, 8.419, 23.586], [7.669, 4.971, 21.56], [0.517, 1.43, 20.304], [7.402, -0.723, 14.267], [2.212, 1.441, 21.53], [7.069, 0.857, 18.412], [6.732, 8.418, 25.173], [6.823, 6.693, 21.507], [7.718, 1.412, 21.481], [4.146, 6.668, 24.069], [9.036, 3.109, 21.97], [2.671, 8.323, 21.29], [-0.182, -0.027, 18.238], [1.329, 3.259, 21.772], [5.259, 4.918, 23.783], [2.73, 1.419, 23.586], [0.339, -0.335, 25.599], [2.73, 4.922, 23.586], [9.45, 6.163, 21.784], [8.029, 3.169, 25.547], [4.884, 3.066, 20.1], [1.484, 4.915, 25.174], [5.588, 3.169, 25.597], [0.009, 8.417, 23.786], [4.919, 0.97, 17.584], [6.733, 4.918, 25.174], [1.484, 1.416, 25.173], [3.27, 7.223, 19.53], [6.733, 1.417, 25.174], [0.338, 3.166, 25.601], [2.779, 3.168, 25.542], [3.649, 4.546, 19.742], [-0.218, 3.263, 18.202], [7.98, 1.419, 23.589], [2.62, 4.981, 21.454], [-0.162, 6.424, 18.527], [2.78, 6.669, 25.545], [9.396, 6.666, 24.074], [4.147, 3.169, 24.069], [3.233, 1.697, 19.68], [6.479, 3.323, 21.361], [9.183, 7.99, 15.549], [-0.218, 3.273, 20.37], [0.008, 4.916, 23.787], [7.904, -0.227, 19.9], [2.829, 9.732, 16.918], [0.971, 4.966, 20.072], [0.008, 1.416, 23.788], [8.124, 3.708, 18.125], [0.983, 8.343, 19.847], [9.131, -0.164, 21.961], [0.34, 6.666, 25.598], [1.485, 8.415, 25.172], [9.396, 3.166, 24.074], [8.297, 1.89, 17.139], [8.029, 6.668, 25.548], [8.03, -0.333, 25.546], [1.416, -0.477, 21.58], [7.442, 8.561, 21.414], [4.148, -0.33, 24.07], [-0.252, -0.506, 20.197], [5.259, 8.419, 23.783], [5.627, 8.809, 20.408], [7.98, 4.92, 23.588], [3.797, 6.656, 21.998], [1.709, 4.896, 17.845], [4.956, 7.857, 17.411], [9.115, 4.6, 13.504], [6.256, 3.118, 18.513], [2.013, 1.722, 17.221], [3.246, 0.668, 18.005], [2.247, 7.16, 16.938], [6.486, -0.185, 22.189], [9.698, 4.507, 15.128], [-0.033, 2.953, 15.4], [8.619, 4.743, 19.779], [3.395, 8.105, 17.984], [9.816, 0.223, 15.484], [1.378, 6.76, 21.586], [3.853, 3.081, 21.913], [8.375, 4.711, 16.344], [8.389, 2.145, 19.663], [1.006, 0.37, 11.966], [3.896, -0.222, 21.842], [8.399, 9.589, 15.612], [-0.055, 6.786, 20.237], [9.09, 8.134, 20.287], [10.223, 4.324, 11.589], [0.48, 5.706, 15.401], [0.959, 7.933, 15.148], [3.27, 9.702, 19.267], [5.725, 1.058, 20.19], [7.376, -0.652, 17.101]]}, "run_times": ["melt and quench of 2 cells with the learned potential PET-MAD, 64 runs (172 atoms): 2,298 to 9,386 s each on 4 vCPUs (AMD EPYC, Intel Xeon).", "r²SCAN relaxation, 128 runs (172 atoms): 112 to 1,208 s each on 16 vCPUs (AMD EPYC, Intel Xeon).", "HSE06 single point, 4 runs (172 atoms): 526 to 946 s each on 16 vCPUs (AMD EPYC, Intel Xeon)."]}